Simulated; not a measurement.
{"material": "amorphous SiO₂/largely crystalline HfO₂ with an oxide layer of 50% Ce and 50% Yb, at 3.6×10¹⁴ cations/cm²", "family": "thinner and thicker dipole layers between amorphous silica and largely crystalline hafnia", "design": {"dopant": "Ce", "codopant": "Yb", "share": 50, "cations": 4}, "added_cations_1e14_per_cm2": {"Ce": 1.81, "Yb": 1.81}, "method": "Learned potentials made this structure. NEP89 quenched the two films, and PET-MAD relaxed them, and then, with every mass set to 25 u, melted the middle of the stack at 5000 K, held it at 3200 K for 4.5 ps, cooled it to 1400 K in 9 ps and then to 100 K, and relaxed it. r²SCAN in VASP at 420 eV (PAW, Γ point, dipole correction) then relaxed it for up to 12 steps, towards 0.12 eV/Å. Atoms tagged 0 stayed where the potentials put them, and those tagged 2 moved as one body. A threshold shift is the vacuum step of a blank, which is the same stack with a layer of HfO₂, less this stack's. The learned potential is poor for open 4f shells, so it melted Lu in place of Yb, and only the DFT relaxation tells the two apart. There Yb is trivalent, with its 4f electrons held in the core, so their levels are left out of the gap. Our DFT code has no PAW file of Eu, Gd or Yb with 4f in the core, so VASP calculated these cells. The undoped ones are our DFT code's. The blank's layer has as many cations as this one. What HSE06 adds to the blank is taken from a blank with eight. No cell was tested for whether bonds still join the silica to the hafnia.", "check_against_measurements": "At this dose the method failed its check. With La, Al and Y, mean shifts from the blank were 0.165 V off, where predicting no shift gives 0.166, though the three came out in the measured order. From the stack with no layer, which wasn't the check's zero, they were 0.05 V off. The measured values were interpolated or scaled from other doses, and the other elements and quantities are unchecked at this one. No measured shift was compared for Ce. No measured shift was compared for Yb.", "limits": "There is no silicon channel, gate metal or fixed charge, and the layer was put at the interface by hand. The potentials have no explicit long-range electrostatics. PET-MAD's energies favour large dipoles more than r²SCAN's do, so it probably exaggerates differences between layers. The slab's free faces can set its gap. The melt's height is fixed by an assumed volume for each oxide, which the added thickness mostly repeats.", "note": "This is one small glass. Its step scatters from glass to glass by 0.6 to 1.2 V, depending on the layer, so only the mean of many is a prediction. A state's shares are of its weight inside VASP's PAW spheres, and another division would give other shares.", "zero_of_the_shifts": "The blank only adds HfO₂ to HfO₂, which should shift nothing, yet its vacuum step lies 0.21 ± 0.05 V from that of the stack with no layer, for an unknown cause. So the zero of these shifts is unsure by about that much, and those from the blank were mostly more negative than the measured ones.", "threshold_shift_of_all_cells_V": {"mean": -0.228, "standard_error": 0.074, "cells": 122, "mean_from_the_stack_with_no_layer": -0.015}, "r2SCAN": {"vacuum_step_hafnia_less_silica_eV": -1.688, "slab_gap_eV": 1.498, "highest_filled_state_shares": {"O": 0.88, "Si": 0.0, "Hf": 0.11, "Ce": 0.0, "Yb": 0.0}, "lowest_empty_state_shares": {"O": 0.01, "Si": 0.0, "Hf": 0.0, "Ce": 0.99, "Yb": 0.0}, "threshold_shift_V": -0.104, "largest_force_left_eV_per_angstrom": 0.262, "dopants": {"Ce": {"effective_coordination_number": 5.26, "oxygen_bond_angstrom": 2.249, "share_of_its_oxygens_on_Si": 0.17, "share_of_its_oxygens_on_Hf": 0.83}, "Yb": {"effective_coordination_number": 6.31, "oxygen_bond_angstrom": 2.25, "share_of_its_oxygens_on_Si": 0.36, "share_of_its_oxygens_on_Hf": 0.79}}, "Si_O_Si_bridges": 43, "oxygens_on_one_Si": 10, "O_O_bonds": 0}, "structure_from_the_learned_potentials": {"cell_angstrom": [10.5, 10.5, 28.0], "elements": "O Si O O O O O O O O O O O Si Si Si O O Si Si O O O O Si Si O Si Si O Si O Si O O O O Si O Si Si O O O Si O O O O O Si O O O O O O O Si O Si O Si O O Si Si Si Si O O O O Hf O O O Hf O O O Hf O O Hf O O Hf Hf O O Hf O O O O Hf O O O O Hf Hf O Hf O Hf Hf O Hf O O O Hf O O Hf O O Hf O O O Hf Hf O Hf O O O O Hf Hf O O Hf O O O O O Hf O O O Ce Yb Yb O O Ce O O O O", "tags": "10011000111011110011001000001110011011000111110101101001111000011100110012112122211122112221111112212122222121121222112122112111221221122111222111111111111", "positions_angstrom": [[8.944, 8.285, 12.66], [8.002, 7.991, 6.095], [7.133, 3.147, 7.466], [7.886, 6.57, 9.541], [10.441, 7.559, 14.75], [8.863, 3.274, 5.558], [6.727, 7.056, 5.708], [1.797, 2.548, 8.545], [0.717, 7.975, 11.398], [4.41, 4.889, 12.737], [2.356, 6.137, 11.033], [3.029, 1.208, 6.631], [10.217, 10.339, 11.895], [3.664, 10.048, 12.024], [8.647, 4.193, 13.503], [3.406, 5.049, 13.962], [7.755, 9.486, 5.433], [6.931, 1.698, 5.209], [4.761, 4.3, 11.259], [2.281, 7.736, 11.162], [6.109, 5.636, 7.841], [7.339, 0.576, 7.569], [0.768, 4.365, 9.741], [2.779, 5.827, 8.447], [5.842, 5.8, 6.254], [6.678, 1.872, 8.336], [9.803, 2.257, 8.014], [6.895, 0.259, 6.011], [4.362, 8.899, 9.525], [3.097, 8.513, 12.343], [9.011, 7.216, 13.914], [10.271, 7.116, 8.226], [10.006, 3.238, 6.695], [2.377, 0.312, 11.311], [5.536, 2.918, 11.547], [5.298, 10.439, 6.013], [5.715, 5.346, 10.459], [7.107, 2.49, 11.455], [10.113, 4.796, 7.141], [2.876, 5.554, 6.847], [8.895, 7.682, 8.884], [7.235, 2.1, 9.85], [7.988, 3.77, 12.042], [4.742, 9.845, 10.802], [9.874, 8.817, 11.461], [1.08, 1.434, 13.248], [8.03, 8.326, 7.68], [3.436, 4.004, 10.353], [1.516, 6.285, 6.262], [4.266, 0.29, 13.303], [0.957, 0.935, 11.748], [4.183, 9.732, 8.179], [7.543, 1.256, 12.396], [0.881, 2.665, 6.046], [4.234, 6.1, 6.123], [9.194, 8.792, 10.01], [1.799, 4.816, 13.552], [2.871, 8.31, 9.776], [2.282, 5.048, 9.833], [3.01, 3.944, 6.653], [10.464, 6.344, 6.802], [6.355, 4.455, 5.439], [4.367, 0.51, 7.216], [7.646, 4.322, 14.75], [0.304, 1.918, 10.614], [6.285, 6.324, 9.304], [2.219, 2.569, 6.965], [7.271, 3.165, 5.853], [0.402, 2.792, 9.271], [5.47, 7.729, 9.366], [9.401, 7.14, 5.796], [5.075, 1.674, 8.119], [5.905, 1.757, 17.127], [9.041, 10.117, 22.363], [2.076, 9.61, 16.724], [0.346, 7.397, 19.146], [5.54, 8.654, 20.97], [8.857, 0.815, 18.642], [2.041, 0.876, 20.783], [2.041, 3.402, 20.971], [7.291, 0.91, 22.739], [9.104, 6.299, 18.617], [9.669, 3.001, 13.983], [3.272, 6.511, 14.655], [7.29, 7.535, 21.259], [3.789, 6.161, 22.731], [4.013, 9.925, 18.536], [5.397, 6.022, 18.579], [2.041, 10.119, 22.364], [3.792, 8.969, 22.791], [9.039, 0.871, 20.78], [7.229, 3.351, 16.401], [9.789, 10.038, 15.488], [5.597, 2.841, 15.141], [3.712, 7.278, 19.055], [7.226, 6.86, 19.146], [10.287, 3.454, 17.53], [3.791, 0.911, 22.734], [2.041, 8.652, 20.972], [5.01, 9.546, 16.02], [5.541, 6.128, 20.778], [4.245, 3.18, 16.921], [3.79, 2.286, 21.264], [9.04, 3.397, 20.975], [5.541, 4.87, 22.36], [7.288, 3.721, 22.789], [3.789, 7.537, 21.261], [0.16, 8.802, 16.762], [7.29, 8.969, 22.786], [1.308, 6.164, 15.083], [3.898, 2.108, 18.902], [0.292, 3.718, 22.789], [5.464, 7.298, 17.103], [5.542, 10.12, 22.363], [9.042, 8.648, 20.971], [0.288, 6.159, 22.739], [3.757, 8.518, 17.157], [7.277, 1.982, 19.26], [9.044, 6.12, 20.779], [5.136, 0.86, 15.029], [2.035, 6.125, 20.781], [3.791, 3.72, 22.789], [0.095, 2.131, 19.105], [1.971, 6.05, 18.693], [0.29, 7.532, 21.265], [0.343, 4.896, 18.792], [5.651, 0.677, 18.72], [8.578, 4.665, 17.511], [0.291, 8.968, 22.791], [7.29, 6.162, 22.731], [10.465, 10.129, 18.233], [2.04, 4.869, 22.363], [7.289, 2.284, 21.265], [1.179, 2.23, 16.709], [3.476, 4.831, 18.102], [0.291, 2.283, 21.263], [5.54, 3.403, 20.969], [8.796, 2.072, 16.965], [0.525, 4.627, 15.985], [7.305, 10.041, 18.201], [5.543, 0.877, 20.782], [9.041, 4.868, 22.363], [0.288, 0.908, 22.735], [9.321, 5.698, 13.361], [9.017, 7.717, 17.215], [8.911, 0.686, 13.982], [1.343, 2.931, 14.669], [7.069, 8.708, 16.313], [1.816, 7.096, 16.887], [3.518, 1.431, 16.191], [2.08, 0.828, 18.158], [7.119, 0.165, 15.008], [7.725, 7.489, 14.768], [3.342, 3.986, 15.224], [5.898, 4.384, 17.5]]}, "structure_after_r2SCAN": {"cell_angstrom": [10.5, 10.5, 28.0], "elements": "O Si O O O O O O O O O O O Si Si Si O O Si Si O O O O Si Si O Si Si O Si O Si O O O O Si O Si Si O O O Si O O O O O Si O O O O O O O Si O Si O Si O O Si Si Si Si O O O O Hf O O O Hf O O O Hf O O Hf O O Hf Hf O O Hf O O O O Hf O O O O Hf Hf O Hf O Hf Hf O Hf O O O Hf O O Hf O O Hf O O O Hf Hf O Hf O O O O Hf Hf O O Hf O O O O O Hf O O O Ce Yb Yb O O Ce O O O O", "tags": "10011000111011110011001000001110011011000111110101101001111000011100110012112122211122112221111112212122222121121222112122112111221221122111222111111111111", "positions_angstrom": [[8.65, 8.089, 12.408], [8.002, 7.991, 6.095], [7.133, 3.147, 7.466], [7.864, 6.597, 9.561], [9.854, 7.649, 14.706], [8.863, 3.274, 5.558], [6.727, 7.056, 5.708], [1.797, 2.548, 8.545], [0.565, 7.964, 11.393], [4.14, 5.013, 12.716], [2.201, 6.126, 10.996], [3.029, 1.208, 6.631], [9.982, 10.297, 12.013], [3.374, 10.043, 11.817], [8.474, 4.102, 13.402], [2.972, 5.182, 13.804], [7.755, 9.486, 5.433], [6.931, 1.698, 5.209], [4.664, 4.387, 11.293], [2.122, 7.72, 11.086], [6.109, 5.636, 7.841], [7.339, 0.576, 7.569], [0.722, 4.328, 9.728], [2.779, 5.827, 8.447], [5.842, 5.8, 6.254], [6.678, 1.872, 8.336], [9.803, 2.257, 8.014], [6.895, 0.259, 6.011], [4.28, 8.847, 9.484], [2.937, 8.511, 12.252], [8.54, 7.203, 13.766], [10.271, 7.116, 8.226], [10.006, 3.238, 6.695], [2.037, 0.15, 11.061], [5.491, 3.042, 11.609], [5.298, 10.439, 6.013], [5.654, 5.402, 10.49], [7.026, 2.553, 11.416], [10.113, 4.796, 7.141], [2.876, 5.554, 6.847], [8.895, 7.682, 8.884], [7.165, 2.092, 9.858], [8.025, 3.796, 11.855], [4.576, 9.844, 10.738], [9.71, 8.805, 11.437], [1.053, 1.476, 13.069], [8.03, 8.326, 7.68], [3.388, 4.02, 10.35], [1.516, 6.285, 6.262], [3.844, 0.433, 13.033], [0.713, 0.869, 11.665], [4.183, 9.732, 8.179], [7.401, 1.351, 12.432], [0.881, 2.665, 6.046], [4.234, 6.1, 6.123], [9.172, 8.872, 9.929], [1.426, 4.727, 13.345], [2.776, 8.255, 9.701], [2.224, 5.029, 9.803], [3.01, 3.944, 6.653], [10.464, 6.344, 6.802], [6.355, 4.455, 5.439], [4.367, 0.51, 7.216], [7.232, 4.11, 14.414], [0.091, 1.854, 10.534], [6.262, 6.333, 9.309], [2.219, 2.569, 6.965], [7.271, 3.165, 5.853], [0.37, 2.765, 9.249], [5.422, 7.721, 9.351], [9.401, 7.14, 5.796], [5.075, 1.674, 8.119], [5.106, 1.702, 16.811], [8.2, 10.016, 21.924], [1.245, 9.529, 16.436], [-0.468, 7.291, 18.647], [4.7, 8.553, 20.53], [8.086, 0.685, 18.197], [1.2, 0.776, 20.344], [1.201, 3.301, 20.532], [6.45, 0.81, 22.299], [8.272, 6.11, 18.246], [9.455, 2.947, 14.004], [2.58, 6.67, 14.367], [6.449, 7.434, 20.82], [2.948, 6.06, 22.291], [3.175, 9.828, 18.215], [4.598, 5.993, 18.19], [1.2, 10.018, 21.925], [2.951, 8.868, 22.351], [8.198, 0.77, 20.34], [6.502, 3.298, 16.04], [8.717, 9.815, 15.722], [5.023, 2.808, 14.781], [2.877, 7.192, 18.64], [6.412, 6.75, 18.753], [9.562, 3.355, 17.099], [2.95, 0.81, 22.295], [1.2, 8.551, 20.533], [4.285, 9.62, 15.843], [4.701, 6.027, 20.338], [3.585, 3.163, 16.771], [2.95, 2.185, 20.824], [8.2, 3.296, 20.535], [4.7, 4.769, 21.92], [6.447, 3.62, 22.35], [2.948, 7.436, 20.822], [-0.576, 8.518, 16.782], [6.449, 8.868, 22.347], [0.66, 6.092, 14.724], [3.086, 1.998, 18.543], [-0.549, 3.617, 22.35], [4.68, 7.26, 16.706], [4.701, 10.019, 21.924], [8.202, 8.547, 20.532], [-0.553, 6.058, 22.3], [2.977, 8.443, 16.788], [6.503, 1.839, 18.829], [8.203, 6.02, 20.339], [4.509, 0.888, 14.796], [1.194, 6.024, 20.341], [2.951, 3.619, 22.35], [-0.757, 2.06, 18.683], [1.172, 5.854, 18.255], [-0.55, 7.431, 20.825], [-0.478, 4.75, 18.486], [4.868, 0.49, 18.317], [7.876, 4.535, 17.081], [-0.549, 8.867, 22.351], [6.449, 6.061, 22.291], [9.752, 9.982, 18.155], [1.2, 4.768, 21.923], [6.449, 2.183, 20.825], [0.255, 1.92, 16.321], [2.778, 4.699, 17.94], [-0.55, 2.182, 20.824], [4.7, 3.302, 20.529], [8.021, 1.957, 16.503], [0.262, 4.592, 15.948], [6.523, 9.903, 17.858], [4.703, 0.776, 20.343], [8.2, 4.768, 21.924], [-0.552, 0.808, 22.295], [9.165, 5.639, 13.506], [8.161, 7.515, 16.889], [8.404, 0.727, 14.197], [1.178, 2.825, 14.565], [6.417, 8.662, 15.935], [1.138, 7.03, 16.569], [2.727, 1.636, 15.71], [1.241, 0.705, 17.86], [6.43, 0.119, 14.749], [7.108, 7.407, 14.374], [2.977, 4.245, 15.15], [5.216, 4.369, 17.175]]}, "run_times": ["melt and quench of 2 cells with the learned potential PET-MAD, 64 runs (155 atoms): 1,972 to 4,486 s each on 4 vCPUs (AMD EPYC, Intel Xeon).", "r²SCAN relaxation in VASP, 128 runs (155 atoms): 1,279 to 12,850 s each on 16 vCPUs (AMD EPYC, Intel Xeon).", "HSE06 single point in VASP, 4 runs (155 atoms): 1,274 to 2,523 s each on 16 vCPUs (AMD EPYC, Intel Xeon)."]}